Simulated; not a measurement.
{"formula": "SiO2", "space_group": "P6/mcc", "property": "band gap under pressure", "method": {"name": "r²SCAN, from cells of slightly less and more volume with the shape and atoms relaxed, at 0 K", "program": "dft", "known_error": "In our tests of r²SCAN on nine mostly stiff crystals without moments, the gap's dE/d ln V was on average 1.0 eV from the measured one and its dE/dP 7 meV per GPa, though a soft crystal's error per GPa can be many times that."}, "notes": ["The remaining notes are on the crystal's structure and ground state.", "The gap in r²SCAN is typically 20 to 30% too narrow, by our tests."], "caution": "Some of these results are doubtful; see the notes after them.", "structure": {"cell": {"a": 13.808, "c": 8.553}, "sites": [["Si", "24m", 0.1229, 0.4558, 0.1874], ["O", "12j", 0.3669, 0, 0.25], ["O", "12k", 0.2096, 0.4192, 0.25], ["O", "12k", 0.4202, 0.8404, 0.25], ["O", "12l", 0.1223, 0.4564, 0]], "relaxed_in": "r²SCAN", "starting_structure": "a calculated one from the Materials Project"}, "values": {"gap_slope_with_pressure_meV_per_GPa": 39.4, "gap_slope_with_log_volume_eV": -2.62, "least_direct_gap_slope_with_log_volume_eV": -2.62, "hydrostatic_bulk_modulus_GPa": 66.4}, "measured": ["Measured on SiO2 (amorphous): bulk modulus 36 GPa (293 K, vitreous silica aged at 1000 C).", "Measured on SiO2 (amorphous): bulk modulus 36.5 GPa (isothermal).", "Measured on SiO2 (rutile type, P42/mnm): bulk modulus 313 GPa (single crystal, single-crystal XRD compression)."], "ground_state": {"method": "r²SCAN", "program": "dft", "energy_above_hull_meV_per_atom": 21, "band_gap_eV": 6.32, "magnetic_order": "none"}, "notes_on_the_results": {"notes": ["With 2% less and more volume (steps of 0.02 in ln V), and the shape and atoms relaxed, the pressure changes by +1.18 and −1.47 GPa, which is a bulk modulus of 66.4 GPa. Each 1% of volume changes a by 0.43% and c by 0.14%.", "The r²SCAN gap changes by +51 meV when squeezed and by −54 meV when stretched, so dE/d ln V is −2.62 eV and dE/dP is 39.4 meV per GPa.", "The gap stays direct, so the least direct gap has nearly the same slope.", "Its elastic constants didn't settle whether the structure is mechanically stable, and these results are for it with its symmetry kept.", "The remaining notes are on the crystal's structure and ground state.", "The crystal lies 21 meV per atom above another structure of this formula, a measured one (COD 9005017) in space group P3_221."]}, "run_times": {"this_property": ["r²SCAN relaxation in a fixed cell, 7 runs (72 atoms, 45 k-points): from 37 s (3 steps) to 62 s (4 steps) on 16 vCPUs (AMD EPYC), summing to 6.0 min.", "r²SCAN single point with band energies, 3 runs (72 atoms, 12 k-points, bands at 18 k-points): 18 to 23 s each on 16 vCPUs (AMD EPYC), summing to 62 s.", "Together these used 1.9 vCPU-hours."]}}